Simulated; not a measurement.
{"formula": "SiC", "crystal": "4H-SiC", "space_group": "P6_3mc", "property": "how much a point defect lowers the lattice thermal conductivity", "of": {"defect": "Ag on Si's site", "site": "2b (0.3333, 0.6667, 0.25)", "charge": 0, "unpaired_electrons": 3, "guest's_distance_from_that_site_in_r²SCAN_Å": 0.0, "masses_amu": {"Ag": 107.9, "Si": 28.1}, "1e20_per_cm3_as_percent_of_the_atoms": 0.1}, "series": ["Defects on Si's site in 4H-SiC, at a charge of 0, as scatterers of heat", "Ag on Si's site in 4H-SiC, at each charge, as a scatterer of heat", "Ag on Si's site in different crystals, at a charge of 0, as a scatterer of heat"], "method": {"programs": "VASP 6.6.1 for the forces, phono3py 4.13 for three-phonon scattering and the Boltzmann equation, FourPhonon 1.3 for four-phonon scattering, and our own scripts for the sum over the three lowest branches, isotope scattering (by Tamura's formula), relaxations, force constants and T-matrix", "steps": ["The defect's spin and starting structure were taken from a separate search of ours in VASP, among several structures.", "It was relaxed in r²SCAN in supercells of 72 and 256 sites, and from r²SCAN's structure in HSE06 and in PBEsol in 72, each at that method's own lattice constants, with its spin held. Since one k-point can distort a defect in the small supercell, r²SCAN relaxed it there with 3 symmetric ones, and the force that one alone then leaves was taken out of the other two methods' relaxations. Its distances and stretching constants are given for the large supercell in r²SCAN, and for the small one in the other two. ", "In each of those, force constants were calculated for the guest and its first neighbours, and for any far-moved or spin-bearing atoms and their neighbours, by moves of ±0.02 Å, with symmetry used for equivalent atoms. In r²SCAN's small supercell that was done for the nearest 17 atoms, out to about the second neighbours, and every method takes the outer ones' part from there. HSE06 and PBEsol take the change from the small supercell to the large one from r²SCAN. Further out, to about 8 Å, the change in the force constants comes from the defect's strain and the pure crystal's third-order constants.", "Each phonon's rate of scattering is the T-matrix's, which holds to all orders for one defect in an endless crystal (after Mingo and others, 2010). It's averaged over the defect's orientations, multiplied by the concentration, and added to the phonon's other rates. A rate that is given for a frequency is a weighted mean over the phonons within about 12% of it, each scaled to it as the fourth power (or within about 20% and as the square, for the pure crystal's). So near a sharp resonance it can be far from the rate at that very frequency. Mass and bonds interfere, so their separate parts don't add up to the whole. A resonance here is a frequency at which one scattering channel's phase shift rises through an odd multiple of π/2, where that channel scatters as strongly as it can. It may be sharp or very broad, and is counted only if the shift goes on by at least 0.1π before it falls back. The shifts are found with the crystal's spectrum smoothed over about 0.2% of its highest frequency, so a resonance that needs a sharper feature of that spectrum, such as a flat band's edge, isn't counted. In 200 tests on coarser grids of frequencies and wavevectors, 96% gave the same result within 3%. In the others the lowest resonance moved by up to 60%, or was found on only one grid.", "The pure crystal was relaxed in each method, at 0 K and with no thermal expansion. HSE06's was relaxed in r²SCAN with the hybrid's change in the forces and stress added, as found in a supercell of 72 atoms.", "Its harmonic force constants come from moving each atom by ±0.02 Å, in r²SCAN in a supercell of 256 atoms. HSE06's and PBEsol's are those, plus the method's own difference from r²SCAN in 72 atoms. Each supercell has one k-point, away from Γ, and a cutoff of 420 eV. The dipoles' long-range part has VASP's Born charges in PBEsol, and the electronic permittivity in r²SCAN from our DFT code. It's multiplied by 1.02 in HSE06 and 0.92 in PBEsol, as fitted to their distant force constants.", "Its third- and fourth-order constants were fitted to the forces in small, randomly shaken supercells, in r²SCAN and in PBEsol. HSE06 has no fit of its own. It takes r²SCAN's, with the third order multiplied by 1.03, the ratio of the two methods' cubic forces in one shaken supercell.", "The conductivity is the lattice's alone, with three-phonon, four-phonon and natural isotope scattering, and is a mean over directions unless one is named. Relaxation times were summed over a mesh of 3,703 wavevectors, except in the three lowest branches, which our own script summed over 6,000 distinct ones that crowd towards Γ. There the three- and four-phonon rates are interpolated, with the three-phonon ones near Γ calculated on meshes two and four times as fine. For longer waves than were calculated, both are taken to fall as the square of the frequency. What the full solution of the Boltzmann equation adds to the relaxation times' result was taken from a mesh of 1,125 wavevectors, and the tunnelling between branches was added."], "known_error": "This method missed our pass mark against measurements at 300 K. For 11 impurities that give few free carriers, r²SCAN's added thermal resistivity is typically off by a factor of 1.6, either way, where the mark was 1.5. The worst three are off by 2.5 to 3, and the conductivity itself typically by 22%. Of 21 pairs of their samples that differ clearly, 15 are in the right order. A twelfth impurity gave no result. The change in the force constants is cut off beyond the nearest atoms, in every method alike. Against r²SCAN's own forces for a frozen sound wave, on ten dopants, that put the bonds' part of the scattering off by about 10% in the middle of the acoustic band, and by a typical factor of 1.5 (2.7 at worst) at the lowest frequencies tested, either way. Against published calculations of 12 defects, r²SCAN's added resistivity is within 40% for nine. For three shallow dopants it's about two to four times smaller than theirs, which we haven't explained."}, "results": {"r²SCAN": {"mean_conductivity_at_300_K_W_per_m_K": {"pure": 412, "1e17 per cm³": 407, "1e18 per cm³": 381, "1e19 per cm³": 302, "1e20 per cm³": 148, "1e21 per cm³": 44.6}, "defects_per_cm3_that_lower_it_by": {"a tenth": 1.6e+18, "half": 4.4e+19}, "with_1e20_defects_per_cm3": {"fall_at_300_K_percent": 64, "added_thermal_resistivity_at_300_K_m_K_per_kW": 4.3, "conductivity_at_300_K_with_part_of_the_scattering_W_per_m_K": {"the change of mass alone": 166, "the change of the bonds alone": 222}, "other_conductivities_W_per_m_K": {"across c, at 300 K": {"pure": 438, "with_defects": 153}, "along c, at 300 K": {"pure": 360, "with_defects": 139}, "at 200 K": {"pure": 898, "with_defects": 217}, "at 400 K": {"pure": 260, "with_defects": 116}, "at 600 K": {"pure": 150, "with_defects": 83.7}, "with boundaries that limit free paths to 20 nm, at 300 K": {"pure": 32.1, "with_defects": 25.0}, "with boundaries that limit free paths to 100 nm, at 300 K": {"pure": 93.8, "with_defects": 52.8}, "with boundaries that limit free paths to 1000 nm, at 300 K": {"pure": 233, "with_defects": 84.7}}, "below_which_half_of_the_heat_is_carried_by_relaxation_times_at_300_K": {"frequency_THz": {"pure": 5.1}, "free_path_nm": {"pure": 700}}, "mean_scattering_rates_of_phonons_at_300_K_per_ns": {"2 THz": {"by_the_defects": 1.5, "by_their_mass_alone": 0.72, "by_their_bonds_alone": 0.21, "in_the_pure_crystal": 1.9}, "3 THz": {"by_the_defects": 34, "by_their_mass_alone": 5.3, "by_their_bonds_alone": 1.2, "in_the_pure_crystal": 6.6}, "4 THz": {"by_the_defects": 650, "by_their_mass_alone": 33, "by_their_bonds_alone": 4.7, "in_the_pure_crystal": 6.6}, "6 THz": {"by_the_defects": 54, "by_their_mass_alone": 370, "by_their_bonds_alone": 90, "in_the_pure_crystal": 22}, "8 THz": {"by_the_defects": 72, "by_their_mass_alone": 85, "by_their_bonds_alone": 130, "in_the_pure_crystal": 30}, "12 THz": {"by_the_defects": 100, "by_their_mass_alone": 64, "by_their_bonds_alone": 88, "in_the_pure_crystal": 100}}}, "lowest_resonance": {"frequency_THz": 3.8}, "the_guest's_neighbours": [{"to": "4 C", "distance_Å": 2.14, "stretching_constant_eV_per_Å2": 5.9}], "Si's_neighbours_in_the_pure_crystal": [{"to": "4 C", "distance_Å": 1.89, "stretching_constant_eV_per_Å2": 10.0}], "principal_stiffnesses_against_moving_that_atom_alone_eV_per_Å2": {"Ag": [11.4, 11.7, 11.7], "Si in the pure crystal": [25.7, 26.5, 26.5]}}, "HSE06": {"mean_conductivity_at_300_K_W_per_m_K": {"pure": 454, "1e17 per cm³": 448, "1e18 per cm³": 417, "1e19 per cm³": 324, "1e20 per cm³": 154, "1e21 per cm³": 45.9}, "defects_per_cm3_that_lower_it_by": {"a tenth": 1.4e+18, "half": 3.9e+19}, "with_1e20_defects_per_cm3": {"fall_at_300_K_percent": 66, "added_thermal_resistivity_at_300_K_m_K_per_kW": 4.3, "conductivity_at_300_K_with_part_of_the_scattering_W_per_m_K": {"the change of mass alone": 175, "the change of the bonds alone": 233}, "other_conductivities_W_per_m_K": {"across c, at 300 K": {"pure": 482, "with_defects": 159}, "along c, at 300 K": {"pure": 396, "with_defects": 144}, "at 200 K": {"pure": 973, "with_defects": 222}, "at 400 K": {"pure": 287, "with_defects": 122}, "at 600 K": {"pure": 165, "with_defects": 88.7}, "with boundaries that limit free paths to 20 nm, at 300 K": {"pure": 33.0, "with_defects": 25.6}, "with boundaries that limit free paths to 100 nm, at 300 K": {"pure": 98.2, "with_defects": 54.3}, "with boundaries that limit free paths to 1000 nm, at 300 K": {"pure": 251, "with_defects": 87.2}}, "below_which_half_of_the_heat_is_carried_by_relaxation_times_at_300_K": {"frequency_THz": {"pure": 5.1}, "free_path_nm": {"pure": 820}}, "mean_scattering_rates_of_phonons_at_300_K_per_ns": {"2 THz": {"by_the_defects": 1.6, "by_their_mass_alone": 0.72, "by_their_bonds_alone": 0.22, "in_the_pure_crystal": 1.8}, "3 THz": {"by_the_defects": 36, "by_their_mass_alone": 5.3, "by_their_bonds_alone": 1.3, "in_the_pure_crystal": 6.0}, "4 THz": {"by_the_defects": 620, "by_their_mass_alone": 33, "by_their_bonds_alone": 5.0, "in_the_pure_crystal": 5.9}, "6 THz": {"by_the_defects": 53, "by_their_mass_alone": 360, "by_their_bonds_alone": 100, "in_the_pure_crystal": 20}, "8 THz": {"by_the_defects": 74, "by_their_mass_alone": 85, "by_their_bonds_alone": 120, "in_the_pure_crystal": 30}, "12 THz": {"by_the_defects": 100, "by_their_mass_alone": 64, "by_their_bonds_alone": 89, "in_the_pure_crystal": 91}}}, "lowest_resonance": {"frequency_THz": 3.8}, "the_guest's_neighbours": [{"to": "3 C", "distance_Å": 2.12, "stretching_constant_eV_per_Å2": 6.7}, {"to": "1 C", "distance_Å": 2.14, "stretching_constant_eV_per_Å2": 5.9}], "Si's_neighbours_in_the_pure_crystal": [{"to": "4 C", "distance_Å": 1.88, "stretching_constant_eV_per_Å2": 10.5}], "principal_stiffnesses_against_moving_that_atom_alone_eV_per_Å2": {"Ag": [11.5, 12.0, 12.0], "Si in the pure crystal": [26.4, 27.1, 27.1]}}, "PBEsol": {"mean_conductivity_at_300_K_W_per_m_K": {"pure": 415, "1e17 per cm³": 409, "1e18 per cm³": 379, "1e19 per cm³": 294, "1e20 per cm³": 143, "1e21 per cm³": 43.7}, "defects_per_cm3_that_lower_it_by": {"a tenth": 1.3e+18, "half": 3.9e+19}, "with_1e20_defects_per_cm3": {"fall_at_300_K_percent": 65, "added_thermal_resistivity_at_300_K_m_K_per_kW": 4.6, "conductivity_at_300_K_with_part_of_the_scattering_W_per_m_K": {"the change of mass alone": 161, "the change of the bonds alone": 223}, "other_conductivities_W_per_m_K": {"across c, at 300 K": {"pure": 440, "with_defects": 148}, "along c, at 300 K": {"pure": 363, "with_defects": 134}, "at 200 K": {"pure": 888, "with_defects": 208}, "at 400 K": {"pure": 262, "with_defects": 112}, "at 600 K": {"pure": 151, "with_defects": 80.8}, "with boundaries that limit free paths to 20 nm, at 300 K": {"pure": 31.6, "with_defects": 24.5}, "with boundaries that limit free paths to 100 nm, at 300 K": {"pure": 92.0, "with_defects": 51.4}, "with boundaries that limit free paths to 1000 nm, at 300 K": {"pure": 230, "with_defects": 82.1}}, "below_which_half_of_the_heat_is_carried_by_relaxation_times_at_300_K": {"frequency_THz": {"pure": 4.9}, "free_path_nm": {"pure": 850}}, "mean_scattering_rates_of_phonons_at_300_K_per_ns": {"2 THz": {"by_the_defects": 1.8, "by_their_mass_alone": 0.85, "by_their_bonds_alone": 0.23, "in_the_pure_crystal": 2.2}, "3 THz": {"by_the_defects": 51, "by_their_mass_alone": 6.6, "by_their_bonds_alone": 1.3, "in_the_pure_crystal": 6.0}, "4 THz": {"by_the_defects": 450, "by_their_mass_alone": 45, "by_their_bonds_alone": 5.1, "in_the_pure_crystal": 5.8}, "6 THz": {"by_the_defects": 52, "by_their_mass_alone": 290, "by_their_bonds_alone": 120, "in_the_pure_crystal": 23}, "8 THz": {"by_the_defects": 84, "by_their_mass_alone": 73, "by_their_bonds_alone": 110, "in_the_pure_crystal": 35}, "12 THz": {"by_the_defects": 100, "by_their_mass_alone": 61, "by_their_bonds_alone": 88, "in_the_pure_crystal": 100}}}, "lowest_resonance": {"frequency_THz": 3.7}, "the_guest's_neighbours": [{"to": "3 C", "distance_Å": 2.11, "stretching_constant_eV_per_Å2": 6.9}, {"to": "1 C", "distance_Å": 2.12, "stretching_constant_eV_per_Å2": 6.3}], "Si's_neighbours_in_the_pure_crystal": [{"to": "4 C", "distance_Å": 1.89, "stretching_constant_eV_per_Å2": 10.1}], "principal_stiffnesses_against_moving_that_atom_alone_eV_per_Å2": {"Ag": [11.7, 12.0, 12.0], "Si in the pure crystal": [24.6, 25.3, 25.3]}}}, "agreement": "At 300 K, 1e20 of these defects per cm³ lower the mean conductivity by 64% in r²SCAN, 66% in HSE06 and 65% in PBEsol. So the methods agree closely on the added resistivity, whose largest value is 1.07 times the smallest. Beside that of the Si that it replaces, the guest's mean stiffness is 56% lower in r²SCAN, 56% lower in HSE06 and 53% lower in PBEsol. In every method the change of mass alone scatters more than that of the bonds. The lowest resonance is at 3.8 THz in r²SCAN, 3.8 THz in HSE06 and 3.7 THz in PBEsol.", "structure": {"host": {"cell_in_Å": {"r²SCAN": {"a": 3.076, "c": 10.071}, "HSE06": {"a": 3.069, "c": 10.048}, "PBEsol": {"a": 3.079, "c": 10.08}}, "sites_in_r²SCAN": [["Si", "2a", 0.0, 0.0, 0.0], ["Si", "2b", 0.3333, 0.6667, 0.25], ["C", "2a", 0.0, 0.0, 0.1874], ["C", "2b", 0.3333, 0.6667, 0.4381]], "starting_structure": "a calculated one from the Alexandria database"}, "the_guest's_place_in_r²SCAN_as_fractions_of_the_cell": [0.334, 0.667, 0.25], "nearby_atoms_in_r²SCAN_in_Å_from_the_guest_with_x_along_a_and_y_in_the_plane_of_a_and_b": [["Ag", 0.0, 0.0, 0.0], ["C", 1.74, 1.0, -0.71], ["C", 0.0, -2.01, -0.71], ["C", 0.0, 0.0, 2.14], ["C", -1.74, 1.0, -0.71], ["Si", 3.1, 0.0, 0.01], ["Si", 1.55, 2.69, 0.01], ["Si", -1.56, 2.69, 0.0], ["Si", 1.55, -2.69, 0.01], ["Si", 1.55, 0.89, -2.55], ["Si", -3.11, -0.01, 0.01], ["Si", -1.56, -2.69, 0.01], ["Si", 0.0, -1.79, -2.55], ["Si", 0.0, -1.8, 2.55], ["Si", -1.55, 0.89, -2.55], ["Si", -1.56, 0.9, 2.55], ["Si", 1.56, 0.9, 2.55]]}, "notes": {"on all the methods": ["These values are for this defect alone, spread at random, with no clusters or precipitates. The higher concentrations may be far more than the crystal can dissolve.", "Scattering by the defect's spin, or by its hopping between equivalent distortions, is left out.", "Spin–orbit coupling is left out.", "In r²SCAN, the added resistivity at 1e20 per cm³ changes by 3.9% without the finest mesh of wavevectors, by relaxation times, and by 3% if the second neighbours' own force constants come from the strain alone.", "In the small supercell, one k-point leaves a force of up to 0.19 eV/Å in r²SCAN on the structure that was relaxed with several. So the defect feels its periodic images strongly there, and the other methods' differences from r²SCAN are less sure.", "The pure crystal's own force constants and scattering rates were calculated once beforehand, in 392 core-hours, which the runs below leave out."], "on PBEsol": ["Left free, it lost some of the symmetry of r²SCAN's structure in the small supercell, but gained under 1 meV by that. The single k-point lacks that symmetry too and is the likely cause, so it was relaxed again with the symmetry held, and that is the structure used."]}, "run_times": ["r²SCAN relaxation in VASP, 2 runs (72 to 256 atoms): 533 to 2,455 s each on 32 vCPUs (AMD EPYC, Intel Xeon).", "r²SCAN relaxation in VASP (72 atoms): 98 s on 16 vCPUs (AMD EPYC).", "r²SCAN force constants in VASP, 2 runs (72 atoms): 577 to 1,363 s each on 16 vCPUs (AMD EPYC).", "the change in the force constants, and the supercell's stability, 4 runs: 1 to 2 s each on 4 vCPUs (AMD EPYC, Intel Xeon).", "r²SCAN force constants in VASP, 3 runs (256 atoms): 3,287 to 5,797 s each on 32 vCPUs (AMD EPYC, Intel Xeon).", "the T-matrix, and the Boltzmann equation in phono3py, 3 runs: 252 to 422 s each on 16 vCPUs (AMD EPYC, Intel Xeon).", "the scattering's phase shifts, for any resonances, 3 runs: 111 to 112 s each on 16 vCPUs (AMD EPYC).", "HSE06 relaxation in VASP (72 atoms): 563 s on 16 vCPUs (AMD EPYC).", "HSE06 single point, with the orbitals' phases, in VASP (72 atoms): 986 s on 16 vCPUs (AMD EPYC).", "HSE06 force constants in VASP, 2 runs (72 atoms): 1,109 to 1,918 s each on 16 vCPUs (AMD EPYC).", "PBEsol relaxation in VASP, 2 runs (72 atoms): 129 to 152 s each on 16 vCPUs (AMD EPYC).", "PBEsol force constants in VASP (72 atoms): 527 s on 16 vCPUs (AMD EPYC)."]}